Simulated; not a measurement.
{"formula": "BaNbS3", "space_group": "P6_3/mmc", "property": "plasma frequency and Fermi velocity", "method": {"name": "r²SCAN", "program": "The DFT code and BoltzTraP2 26.3.1", "known_error": "In our tests on 28 metals, its plasma frequencies missed the measured ones by 13% in the median and were mostly too high, most of all in the magnets Fe and FeSn, at 1.7 and 2.6 times the measured."}, "caution": "Some of these results are doubtful; see the notes after them.", "values": {"plasma_frequency_eV": null, "rms_fermi_velocity_1e5_m_per_s": null, "resistivity_times_mean_free_path_1e-16_ohm_m2": null}, "structure": {"cell": {"a": 6.924, "c": 5.714}, "sites": [["Ba", "2c", "1/3", "2/3", 0.25], ["Nb", "2a", 0, 0, 0], ["S", "6h", 0.8297, 0.6594, 0.25]], "relaxed_in": "r²SCAN", "starting_structure": "a calculated one from the Materials Project"}, "ground_state": {"method": "r²SCAN", "program": "dft", "energy_above_hull_meV_per_atom": 18, "magnetic_order": "none"}, "notes_on_the_results": {"notes": ["BoltzTraP2 interpolated the bands from 8613 irreducible k-points. The sums over the Fermi surface are at 300 K, without spin–orbit coupling. The plasma frequency is Drude's, unscreened. All electrons are taken to have one mean free path λ, which isn't calculated. Correlations that make electrons heavier are left out. The figures below failed a check, so they are only a guide, and aren't given as values.", "The plasma frequency is 1.20 eV in the ab plane and 3.47 along c, with a root mean square of 2.23. The root-mean-square velocity is 4.17 × 10⁵ m/s. On their own k-mesh, these sums have 0.26 states per eV and atom at the Fermi level.", "The resistivity times λ is 98.3 × 10⁻¹⁶ Ω m² in the ab plane and 25.5 along c, with a harmonic mean of 50.3.", "These figures aren't settled: between the two densest k-meshes that were used, the lowest, the middle and the highest plasma frequency differ by 0.00, 0.00 and 0.55 eV, and their root mean square by 13%."]}, "run_times": {"this_property": ["r²SCAN single point with band energies, 7 runs (10 atoms, 252 k-points): from 10 s (bands at 98 k-points) to 31 s (bands at 320 k-points) on 4 vCPUs, summing to 2.6 min.", "r²SCAN single point with band energies, 8 runs (10 atoms, 252 k-points): from 6 s (bands at 189 k-points) to 48 s (bands at 1,435 k-points) on 16 vCPUs, summing to 3.0 min.", "r²SCAN single point with band energies, 4 runs (10 atoms, 252 k-points): from 4 s (bands at 1,435 k-points) to 4 s (bands at 1,529 k-points) on one H100 GPU, summing to 15 s.", "BoltzTraP2, band interpolation and Boltzmann transport, 6 runs (10 atoms, 6 bands): from 3 s (40 irreducible k-points) to 76 s (3,059 irreducible k-points) on 4 vCPUs (Intel Xeon), summing to 1.7 min.", "BoltzTraP2, band interpolation and Boltzmann transport (10 atoms, 6 bands, 8,613 irreducible k-points): 9.6 min on 32 vCPUs (AMD EPYC).", "Together these used 6.2 vCPU-hours and 15 s of an H100."]}}